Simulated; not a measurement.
{"formula": "Zr2TiSe4", "space_group": "C2/m", "property": "magnetic ground state among collinear orders", "method": {"name": "r²SCAN", "program": "dft", "known_error": "On metals with no moment on V to Ni or in an f shell in our tests, it told rightly whether a magnet has a net moment or is an antiferromagnet in 4 of 7, gave moments to 7 of 18 that have no magnetic order, and made weak magnets' moments several times too large. Its competing phases and elements may have used any of our builds. Put on one zero, their energies agreed within 0.13 meV per atom in nine of ten, but about one magnetic run in fifty ended in another state."}, "notes": ["The moments are spins alone, and a site's is that within a sphere whose radius is about 0.4 of its atom's shortest bond.", "Without a U, r²SCAN can turn an insulating sulfide or selenide with moments into a metal, as r²SCAN did GaV₄S₈ in our tests, though most such metals had no gap in HSE06 either.", "r²SCAN can give a metal moments that are too large, or that the real one lacks, and can choose the wrong order."], "caution": "Some of these results are doubtful; see the notes after them.", "values": {"magnetic_order": "antiferromagnetic", "kind_of_order_is_decided_in_this_method": false, "net_moment_μB_per_formula_unit": 0.0, "site_moments_μB": {"Zr": [0.03, -0.03], "Ti": [0.97, -0.97]}, "list_of_orders": [{"order": "the ground state's order (spins opposed in all of the Ti–Ti pairs at 3.71 Å, none at 6.54 Å and half at 7.36 Å)", "energy_meV_per_magnetic_atom": -4.0}, {"order": "spins opposed in half of the Ti–Ti pairs at 3.71 Å, all at 6.54 Å and 1/4 at 7.36 Å", "energy_meV_per_magnetic_atom": -3.6}, {"order": "spins opposed in half of the Ti–Ti pairs at 3.71 Å, half at 6.54 Å and 3/4 at 7.36 Å", "energy_meV_per_magnetic_atom": -2.9}, {"order": "spins opposed in all of the Ti–Ti pairs at 3.71 Å, all at 6.54 Å and half at 7.36 Å", "energy_meV_per_magnetic_atom": -2.9}, {"order": "parallel spins", "energy_meV_per_magnetic_atom": 0}]}, "structure": {"cell": {"a": 14.251, "b": 3.711, "c": 6.543, "beta": 116.89}, "sites": [["Zr", "4i", 0.2537, 0, 0.2749], ["Ti", "2a", 0, 0, 0], ["Se", "4i", 0.1141, 0, 0.4454], ["Se", "4i", 0.3762, 0, 0.0401]], "relaxed_in": "r²SCAN", "starting_structure": "a calculated one from the Alexandria database"}, "ground_state": {"method": "r²SCAN", "program": "dft", "energy_above_hull_meV_per_atom": 21}, "notes_on_the_results": {"notes": ["By their coarse meshes of k-points, the list's energies can be several meV off.", "The magnetic order is undecided, since the lowest states are too close to rank with confidence. One of them has a net moment of 1.1 μB per formula unit, and the values are for another. Spins are opposed in all of the Ti–Ti pairs at 3.71 Å. The spins form alternating (110) layers, 3.6 Å apart.", "This is the lowest state found from 12 collinear starts. The list's distances and energies, per Ti, are from rougher runs with fewer k-points, on the structure relaxed from parallel spins. With the full k-points, and relaxed only where that promised a gain, this state lies 2.1 meV per Ti below parallel spins. Relaxing this order promised next to no gain, so its structure is the one to which the parallel start relaxed. The list leaves out further states, from −0.3 up."]}}